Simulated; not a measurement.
{"formula": "NdPd2Si2", "space_group": "I4/mmm", "property": "Bader charges", "method": {"name": "r²SCAN, with Bader's analysis of the density", "program": "our DFT code", "known_error": "In our tests on ten compounds of lanthanides with 4f in the core, our DFT code's charge on the lanthanide was 0.03 to 0.08 e higher than VASP's, and no other element's differed by more."}, "notes": ["A Bader charge is not an oxidation state: in a salt it's usually smaller, and in an alloy it also counts how the atoms share the space.", "Our own script averages the atoms' charges, and gives any maximum of the density on a bond between two like atoms of a non-metal or metalloid to those atoms.", "Electrons between the atoms, as in an electride, count as an atom's unless the density has a maximum there.", "The remaining notes are on the crystal's structure and ground state.", "Nd is calculated as trivalent, with its 4f electrons held in the core, so their moment and levels are left out. Its PAW file is pslibrary's, regenerated with an added f projector that was set by agreement with VASP."], "caution": "The crystal's structure or ground state is in some doubt; see the notes after the results.", "values": {"mean_charges_e": {"Nd": 1.62, "Pd": -0.79, "Si": -0.02}, "mean_basin_volumes_Å3": {"Nd": 18.8, "Pd": 18.9, "Si": 15.9}}, "structure": {"cell": {"a": 4.223, "c": 9.918}, "sites": [["Nd", "2a", 0, 0, 0], ["Pd", "4d", 0, 0.5, 0.25], ["Si", "4e", 0, 0, 0.38]], "relaxed_in": "r²SCAN", "starting_structure": "a calculated one from the Materials Project"}, "ground_state": {"method": "r²SCAN", "program": "our DFT code", "energy_above_hull_meV_per_atom": 0, "magnetic_order_without_4f_moments": "none"}, "notes_on_the_results": {"notes": ["The remaining notes are on the crystal's structure and ground state.", "Learned potentials relaxed some other structures of this formula and put them higher, and DFT didn't calculate them, so one may still be lower."]}, "run_times": {"this_property": ["Our DFT code, r²SCAN single point with Bader charges (5 atoms, 972 k-points): 15 s on 4 vCPUs (AMD EPYC)."]}}